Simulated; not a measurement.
{"formula": "Ca2AlSbO6", "space_group": "P2_1/c", "property": "dielectric response", "method": {"name": "r²SCAN perturbation theory, at 0 K", "program": "dft", "known_error": "In our tests against measurements, in r²SCAN, electronic permittivities of main-group and closed-shell compounds were typically 4% too high (65 crystals), and static ones under 20 were 4% off (85, mostly measured at room temperature)."}, "notes": ["The indices and the reflectance, at normal incidence, hold well below the gap and above the vibrations, and the polarisability is by Clausius and Mossotti's relation. A single permittivity is a mean over directions, and the single index and the reflectance follow from the mean electronic permittivity. The principal indices are listed lowest first, and the birefringence is their spread.", "Tensors have x along a and y in the plane of a and b, and a Born tensor is that of the atom at its site's listed position, with a row for each direction of the field. An element's sites are numbered in the structure's order.", "The listed frequencies are harmonic, at Γ and transverse, with each degenerate set given once. Stability away from Γ wasn't calculated.", "The values leave out spin–orbit coupling.", "The remaining notes are on the crystal's structure and ground state.", "The gap in r²SCAN is typically 20 to 30% too narrow, by our tests."], "structure": {"cell": {"a": 5.354, "b": 5.417, "c": 9.285, "beta": 125.07}, "sites": [["Ca", "4e", 0.2407, 0.0394, 0.7493], ["Al", "2a", 0, 0, 0], ["Sb", "2d", 0.5, 0, 0.5], ["O", "4e", 0.1662, 0.2148, 0.4601], ["O", "4e", 0.2464, 0.7075, 0.4603], ["O", "4e", 0.322, 0.0185, 0.2457]], "relaxed_in": "r²SCAN", "starting_structure": "a calculated one from the Alexandria database"}, "values": {"static_permittivity": 14.7, "electronic_permittivity": 3.63, "ionic_permittivity": 11.0, "refractive_index": 1.9, "principal_refractive_indices": [1.899, 1.904, 1.91], "birefringence": 0.011, "reflectance_below_the_gap": 0.097, "electronic_polarisability_Å3_per_formula_unit": 12.3, "static_permittivity_tensor": [[13.8, 0, 0.1], [0, 14.8, 0], [0.1, 0, 15.4]], "electronic_permittivity_tensor": [[3.64, 0, 0.01], [0, 3.63, 0], [0.01, 0, 3.61]], "born_charges_e": [{"site": "Ca", "mean": 2.45, "tensor": [[2.5, 0.1, 0.05], [0.1, 2.44, 0.01], [-0.03, 0.06, 2.43]]}, {"site": "Al", "mean": 3.47, "tensor": [[3.45, 0.22, -0.31], [-0.18, 3.49, 0.02], [0.26, 0.09, 3.47]]}, {"site": "Sb", "mean": 4.44, "tensor": [[4.45, 0.07, 0.12], [0, 4.42, -0.04], [-0.02, -0.01, 4.44]]}, {"site": "O1", "mean": -2.14, "tensor": [[-2.29, 0.49, 0.04], [0.48, -2.31, -0.03], [-0.02, -0.04, -1.8]]}, {"site": "O2", "mean": -2.13, "tensor": [[-2.27, -0.47, -0.02], [-0.52, -2.34, -0.07], [-0.06, -0.06, -1.79]]}, {"site": "O3", "mean": -2.14, "tensor": [[-1.88, 0.06, 0.03], [0.07, -1.74, 0.02], [0, 0, -2.79]]}], "infrared_active_frequencies_cm-1": [132, 142, 173, 191, 200, 209, 211, 229, 234, 286, 290, 304, 308, 310, 321, 355, 369, 369, 373, 380, 409, 418, 420, 427, 482, 492, 555, 657, 661, 669, 673, 677, 683], "permittivity_that_each_adds": [0.13, 0.3, 0.06, 0.84, 0.64, 1.27, 0.06, 0.93, 0.71, 0.02, 0.01, 0.44, 0.67, 0.13, 0.62, 0.71, 0.02, 0.63, 0.83, 0.21, 0.07, 0.23, 0.45, 0.41, 0.01, 0.0, 0.01, 0.0, 0.21, 0.0, 0.02, 0.21, 0.17], "other_optical_frequencies_cm-1": [160, 172, 189, 196, 197, 212, 234, 251, 261, 286, 336, 343, 364, 390, 453, 466, 472, 492, 546, 549, 550, 731, 764, 782], "highest_polar_longitudinal_frequency_cm-1": 787}, "ground_state": {"method": "r²SCAN", "program": "dft", "energy_above_hull_meV_per_atom": 0, "magnetic_order": "none"}, "notes_on_the_results": {"notes": ["Of the 11.0 that the ions add to the mean permittivity, 1.27 comes from the vibration at 209 cm⁻¹ (kinetic energy 60% Ca, 23% Sb and 12% O) and 0.93 from that at 229 cm⁻¹ (58% Ca, 24% O and 12% Sb). The lowest vibration that adds 0.1 or more is at 132 cm⁻¹ (46% Sb, 31% Ca and 22% O), and adds 0.13. The polar vibrations' mean frequency, weighted by what each adds and taken over inverse squares, is 255 cm⁻¹.", "The lowest optical vibration's kinetic energy is 46% Sb, 31% Ca and 22% O, and the highest one's 100% O.", "The structure's symmetry forbids piezoelectricity."]}, "run_times": {"this_property": ["r²SCAN DFPT Γ-point phonons, permittivity and Born charges with their ground state (20 atoms, 36 k-points, further k-points of its own for the field's response): 45 s on 16 vCPUs (AMD EPYC)."]}}